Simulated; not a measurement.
{"formula": "FrK2VO4", "space_group": "I-42m", "property": "spin–orbit splittings at the band edges", "method": {"name": "r²SCAN with spin–orbit coupling", "program": "dft", "known_error": "In our tests on 11 semiconductors with no atom heavier than tellurium, r²SCAN's split-off energies were typically 5% under the measured ones (in Carrier and Wei, arXiv:cond-mat/0403409), while its gaps are usually too narrow, and its spin splittings have had only one test against measurement (Sakano et al., arXiv:1205.3005)."}, "notes": ["The bands, and so the gap, were made self-consistent with spin–orbit coupling, with no atom moved.", "Coordinates of k are in the reciprocal axes of the conventional cell.", "The remaining notes are on the crystal's structure and ground state.", "Nearly all the compounds of Fr from which the hull is built are copies of like elements' compounds, so a missing competing phase is likelier than usual.", "In our tests on oxides, the gap in r²SCAN with a U missed measured ones by 0.5 eV on average, and was about as often too wide as too narrow."], "values": {"r²SCAN_gap_without_the_coupling_eV": 4.26, "r²SCAN_gap_with_the_coupling_eV": 4.19, "valence_top_at": "Γ", "conduction_bottom_at": "zone-boundary point k = (0, 0, 1)", "valence_spin_splitting_meV": 0, "valence_spin_splitting_coefficient_α_eV_Å": "under 0.05", "conduction_spin_splitting_meV": 0, "conduction_spin_splitting_coefficient_α_eV_Å": "under 0.05"}, "structure": {"cell": {"a": 6.417, "c": 7.953}, "sites": [["Fr", "2a", 0, 0, 0], ["K", "4d", 0, 0.5, 0.25], ["V", "2b", 0, 0, 0.5], ["O", "8i", 0.1557, 0.1557, 0.3764]], "relaxed_in": "r²SCAN+U (U = 1 eV on V)", "starting_structure": "a guess, made by putting other elements into another crystal's structure, with its cell estimated from like compounds, by learned potentials and a fit to DFT's volumes"}, "ground_state": {"method": "r²SCAN+U", "program": "dft", "energy_above_hull_meV_per_atom": 17, "magnetic_order": "none"}, "notes_on_the_results": {"notes": ["Without the coupling, neither edge is a threefold level that lies clear of the other bands, so no split-off energy is given.", "Spins at the valence edge: the band's two branches lie within 1 meV of each other. Near Γ they have no splitting that is linear in k, or one with a coefficient under 0.05 eV Å. The fit gives about 0.006, which is too small to be resolved here.", "Spins at the conduction edge: the band's two branches lie within 1 meV of each other. Near the zone-boundary point k = (0, 0, 1) they have no splitting that is linear in k, or one with a coefficient under 0.05 eV Å."]}, "run_times": {"this_property": ["r²SCAN single point, 2 runs (8 atoms): 9 s (75 k-points) and 15 s (6×6×6 k-mesh) on 4 vCPUs (Intel Xeon).", "r²SCAN single point with band energies, 2 runs (8 atoms, 75 k-points): 10 s (bands at 12 k-points) and 14 s (bands at 59 k-points) on 4 vCPUs (Intel Xeon).", "r²SCAN+SOC single point with band energies (8 atoms, 75 k-points, with a search for the band edges over many further k-points): 35 s on 16 vCPUs (Intel Xeon).", "Together these used 13 vCPU-minutes."]}}